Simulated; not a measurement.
{"formula": "CaCO3·H2O", "space_group": "P3_1", "property": "refractive index and optical absorption", "method": {"name": "r²SCAN+rVV10 by independent particles, moved to HSE06's gap, without excitons, local fields, phonons or spin–orbit coupling", "program": "dft", "known_error": "In our tests on 54 crystals with direct gaps over 1.2 eV, it missed the refractive index measured below the gap by 3% on average, while Abbe numbers were about a quarter too high, and absorption near the edge was often only half the measured."}, "notes": ["The onsets share the error of HSE06's gap. In our tests on 19 crystals other than halides to which it gave over 6 eV, HSE06 missed the measured gap, mostly an edge of absorption, by 0.65 eV on average, and was usually too narrow.", "The remaining notes are on the crystal's structure and ground state.", "The gap in r²SCAN+rVV10 is typically 20 to 30% too narrow, by our tests."], "values": {"refractive_index_at_long_wavelengths": 1.6, "electronic_permittivity": 2.57, "refractive_index_at_589_nm": 1.62, "refractive_index_at_589_nm_by_polarisation": {"across c": 1.63, "along c": 1.58}, "birefringence_at_long_wavelengths": 0.045, "birefringence_at_589_nm": 0.047, "abbe_number": 71, "onset_of_direct_absorption_at_1_per_μm_eV": 7.77, "onset_above_band_gap_eV": 0.35, "onset_of_direct_absorption_at_10_per_μm_eV": 8.73, "direct_absorption_at_589_nm_per_μm": 0, "efficiency_of_an_ideal_solar_cell_0.5_μm_thick_by_direct_absorption_percent": 0.0}, "structure": {"cell": {"a": 10.423, "c": 7.481}, "sites": [["Ca", "3a", 0.0906, 0.1838, 0], ["Ca", "3a", 0.1493, 0.573, 0.3459], ["Ca", "3a", 0.4824, 0.2496, 0.3589], ["H", "3a", 0.1248, 0.3394, 0.5941], ["H", "3a", 0.1135, 0.7823, 0.1022], ["H", "3a", 0.3312, 0.1131, 0.9178], ["H", "3a", 0.3307, 0.2112, 0.7607], ["H", "3a", 0.4412, -0.0025, 0.5904], ["H", "3a", 0.464, 0.4568, 0.0993], ["C", "3a", 0.1793, 0.0804, 0.2984], ["C", "3a", 0.2292, 0.7406, 0.7184], ["C", "3a", 0.5684, 0.4136, 0.733], ["O", "3a", 0.0042, 0.0643, 0.5478], ["O", "3a", 0.1183, 0.4188, 0.0838], ["O", "3a", 0.1163, 0.6868, 0.6127], ["O", "3a", 0.1957, 0.7939, 0.1783], ["O", "3a", 0.238, 0.0274, 0.4064], ["O", "3a", 0.2477, 0.2216, 0.268], ["O", "3a", 0.2643, 0.1299, 0.8417], ["O", "3a", 0.2672, 0.6574, 0.7997], ["O", "3a", 0.4457, 0.0868, 0.0962], ["O", "3a", 0.4547, 0.36, 0.627], ["O", "3a", 0.5265, 0.0687, 0.5188], ["O", "3a", 0.6036, 0.3287, 0.815]], "relaxed_in": "r²SCAN+rVV10", "starting_structure": "a measured one from the Crystallography Open Database"}, "ground_state": {"method": "r²SCAN+rVV10", "program": "dft", "energy_above_hull_meV_per_atom": 5, "magnetic_order": "none"}, "notes_on_the_results": {"notes": ["Every transition is moved up by 1.36 eV, which makes the least direct gap 7.46 eV, as in HSE06. The band gap in HSE06 is 7.42 eV, and without phonons nothing is absorbed between the two.", "The transition across r²SCAN+rVV10's least direct gap, at Γ, is forbidden or nearly so: its Kane energy 2|p|²/m is under 0.01 eV. The first transition at that point whose mean Kane energy is 1 eV or more lies 1.30 eV higher.", "Direct absorption that is under 1 per μm, but can still matter in a thick piece, begins at the least direct gap of 7.46 eV.", "The polarisations' onsets lie close together: their spread, from where one reaches 1 per μm to where all do, is 0.06 eV.", "Up to 14 eV, the mean ε₂, smoothed by 0.1 eV, has peaks of 0.36 at 8.1 eV, 5.3 at 9.1 eV and 3.0 at 10.0 eV."]}, "run_times": {"this_property": ["HSE06 single point with band energies (72 atoms, 9 k-points, bands at 3 k-points): 71 s on 16 vCPUs (AMD EPYC).", "r²SCAN+rVV10 single point with independent-particle optics (72 atoms, 36 k-points, 407 bands, k·p interpolation between the k-points): 1.9 min on 16 vCPUs (AMD EPYC).", "r²SCAN+rVV10 single point with independent-particle optics (72 atoms, 36 k-points, 1 k-point for the optics, 170 empty bands): 50 s on 16 vCPUs (AMD EPYC).", "Together these used 63 vCPU-minutes."]}}